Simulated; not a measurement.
{"formula": "UNi2Al3", "space_group": "P6/mmm", "property": "orbital make-up of the electronic states", "method": {"name": "r²SCAN, with Löwdin's projections of the states", "program": "our DFT code", "known_error": "In our tests on 61 crystals, our DFT code and VASP agreed within 0.05 eV on a centre and 1 point on a share nine times in ten, but another choice of orbitals often changes a share by 10 to 60% of itself, and typically moves a centre by 0.1 eV, or by 0.3 for an early metal's d and 0.7 for a metal's p."}, "notes": ["Our DFT code projects the states on free atoms' orbitals, made orthogonal by Löwdin's method, and our own script averages over energy, so counts and shares are approximate.", "A shell's centre is the mean energy of the middle 80% of its filled states, over all its element's atoms, and its marks are the means around their 10% and 90% points. Its count includes its share of the bonds, so a formally empty shell has one too.", "Energies are from the Fermi level, and states are counted down to −12 eV, or −17 for U 6d and Al 3p. A shell may have gaps between its marks, so its centre is a mean and needn't be a level. Weight in a distant band can pull a mark far out, and the centre too.", "In reality the 5f states of U are much changed by spin–orbit coupling and by correlation, which are left out, so their figures are only a rough guide.", "Densities of states are of both spins, and are converged to about 5%, except beside narrow peaks and in dips. Those at the Fermi level are averaged over about 0.1 eV, so beside a steep edge they take in its tail.", "The rest of the states lies in shells that aren't named, such as most elements' outer s, or in no orbital, as between the atoms. Most metals' empty p shells aren't projected on, so their neighbours' counts and shares take in part of that weight.", "The d shell of U is wide enough to take in part of the neighbours' states, so its weight in the filled states and at the Fermi level can be too high.", "The remaining notes are on the crystal's structure and ground state.", "A partly filled 5f shell has several states in r²SCAN, and a calculation can end in one that is up to 0.1 eV per atom above the lowest, with another gap and another ranking of the magnetic orders. In our tests, r²SCAN's volumes for metals with moments on uranium ran from 4% too small to 7% too large.", "DFT can miss strong correlation in the 5f bands of uranium, so the real states at the Fermi level may be quite different.", "r²SCAN can give a metal moments that are too large, or that the real one lacks, and can choose the wrong order."], "caution": "The crystal's structure or ground state is in some doubt; see the notes after the results.", "structure": {"cell": {"a": 5.192, "c": 4.024}, "sites": [["U", "1a", 0, 0, 0], ["Ni", "2c", "1/3", "2/3", 0], ["Al", "3g", 0.5, 0, 0.5]], "relaxed_in": "r²SCAN", "starting_structure": "a measured one from the Crystallography Open Database"}, "values": {"filled_shells": {"U 6d": {"electrons_per_atom": 3.0, "centre_eV": -2.57, "lower_mark_eV": -6.3, "upper_mark_eV": -0.5}, "U 5f": {"electrons_per_atom": 2.8, "centre_eV": -0.64, "lower_mark_eV": -2.1, "upper_mark_eV": -0.2}, "Ni 3d": {"electrons_per_atom": 8.9, "centre_eV": -2.12, "lower_mark_eV": -3.3, "upper_mark_eV": -1.0}, "Al 3p": {"electrons_per_atom": 2.3, "centre_eV": -3.44, "lower_mark_eV": -7.4, "upper_mark_eV": -0.7}}, "states_at_the_fermi_level_per_eV_per_atom": 0.46, "mean_states_per_eV_per_atom_in_ranges_from_the_fermi_level": {"−1.5 to 0 eV": 1.05, "−0.3 to 0 eV": 0.79, "0 to 0.3 eV": 0.36, "0 to 1.5 eV": 0.68}, "shares_at_the_fermi_level_percent": {"U 5f": 40, "Ni 3d": 23, "Al 3p": 21, "U 6d": 12, "the rest": 5}, "states_at_the_fermi_level_per_eV_per_atom_of_its_element": {"U 6d": 0.32, "U 5f": 1.09, "Ni 3d": 0.31, "Al 3p": 0.19}}, "ground_state": {"method": "r²SCAN", "program": "our DFT code", "energy_above_hull_meV_per_atom": 4, "magnetic_order": "antiferromagnetic"}, "notes_on_the_results": {"notes": ["Within 1.5 eV of the Fermi level the density of states, per eV and atom and averaged over about 0.1 eV, is highest (1.49) at the upper end of that range. Within 1.5 eV of the Fermi level it is lowest (0.33) at +0.15 eV.", "The remaining notes are on the crystal's structure and ground state.", "The ground state's moments on uranium are the spins alone, without the orbital moments that spin–orbit coupling brings. The real moments on uranium, and their order, may be quite different, and in many such metals they vanish.", "In its magnetic order, a distortion strains the crystal by up to 0.2%, which is averaged out in the structure that is given."]}, "run_times": {"this_property": ["Our DFT code, r²SCAN single point with density of states (12 atoms, 8×8×8 k-mesh, 15×15×15 k-mesh for the density of states, spin-polarised): 65 s on 16 vCPUs (AMD EPYC)."]}}